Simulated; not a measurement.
{"formula": "CaNi2P2", "space_group": "I4/mmm", "property": "surface energy and work function", "of": {"face": "(1 0 3)", "termination": "Ni, with P at 0.30 Å beneath it as cut"}, "method": {"name": "r²SCAN on a slab", "program": "dft", "known_error": "In our r²SCAN tests, work functions were 0.2 eV too low on average and up to 0.7 (37 faces of 16 crystals), and five elements' mean surface energies within 21% of measurement; compounds' are untested."}, "notes": ["The slab has no spin, so any moment that Ni would take up at the face is left out.", "The surface stress is rough: in our test on one face of a metal, it went from 0.8 to 1.9 N/m with the mesh and the thickness.", "The cut breaks 13.8 Ca–P (2.99 Å), 6.9 Ni–Ni (2.75 Å), 6.9 Ni–P (2.27 Å) and 3.4 P–P (2.33 Å) bonds per nm², for the two new faces together.", "The slab is bare and stoichiometric. A learned potential (PET-OMat) chose its cut and starting positions, from which r²SCAN relaxed it. A reconstruction may have been missed, and no other thickness was tried."], "values": {"surface_energy_J_per_m2": 0.96, "work_function_eV": 3.75, "tensile_surface_stress_averaged_over_directions_N_per_m": 0.8, "outer_atoms_move_out_from_slab_middle_A": {"Ni": -0.35}}, "structure": {"cell": {"a": 3.891, "c": 9.31}, "sites": [["Ca", "2a", 0, 0, 0], ["Ni", "4d", 0, 0.5, 0.25], ["P", "4e", 0, 0, 0.3751]], "relaxed_in": "r²SCAN", "starting_structure": "a calculated one from the Materials Project", "slab": {"atoms": 30, "thickness_A": 14.6, "surface_cell": {"a": 3.89, "b": 7.71, "gamma": 104.6}}}, "ground_state": {"method": "r²SCAN", "program": "dft", "energy_above_hull_meV_per_atom": 0, "magnetic_order": "none"}, "run_times": {"this_property": ["The learned potential PET-OMat, first guess at the structure, which DFT may not use (5 atoms): 8 s on 4 vCPUs (AMD EPYC).", "The learned potential PET-OMat, screening and relaxations of candidate slabs, 3 runs (at most 112 atoms): from 33 s (1 face) to 2.6 min (12 faces) on 16 vCPUs (AMD EPYC), summing to 3.7 min.", "r²SCAN relaxation in a fixed cell, 5 runs (cell with vacuum): from 16 s (15 atoms, 100 k-points, 4 steps) to 58 s (30 atoms, 50 k-points, 5 steps) on 16 vCPUs (AMD EPYC), summing to 3.1 min.", "r²SCAN single point, 6 runs: from 22 s (10 atoms, 1,372 k-points) to 71 s (40 atoms, 70 k-points, cell with vacuum) on 16 vCPUs (AMD EPYC), summing to 4.0 min.", "r²SCAN single point, 4 runs: from 11 s (5 atoms, 14×14×14 k-mesh) to 51 s (5 atoms, 2,646 k-points) on 4 vCPUs (AMD EPYC), summing to 2.0 min.", "Together these used 3.1 vCPU-hours.", "These runs were for 5 cuts of its faces together."]}}